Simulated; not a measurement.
{"material": "Ca(001) on Sc-ended ScB₂(0001) (aluminium diboride structure)", "family": "metal films on borides", "design": {"metal": "Ca(001)", "substrate": "ScB2(0001):Sc"}, "interface": "Ca(001) on Sc-ended ScB₂(0001) (aluminium diboride structure)", "metal_structure": "fcc", "model": "A clean film on a clean face, at 0 K. It is strained to a common cell with at least six of its atoms to a layer, and never to a smaller one or a multiple of that, even where the two lattices match, so it usually meets the face at many different sites. The work of adhesion is the work to part them, or twice the metal's surface energy if that is less. The contact angle follows from it by the Young–Dupré equation.", "method": "r²SCAN+rVV10 with PAW, in the DFT code. The learned potential PET-MAD searched for the face's reconstruction and the film's placing, and DFT relaxed the lowest that it found, with the ceramic's lower half held and the film's outer layers rigid. There is no dipole correction. Each material's crystal, the ceramic's surface energy and the metal's were calculated once beforehand, and aren't among this design's timed runs. The crystals are from the DFT code, and a surface energy whose method isn't given above is from the DFT code.", "check_against_measurements": {"summary": "The work of adhesion was compared with published wetting, mostly read at second hand (Samsonov 1973, Passerone 2006 and 2007, and others). Nearly all is of liquid drops, whose works were divided by 0.78, the median ratio of the liquids' measured tensions to the calculated surface energies. On 18 pairs, changes were 1.21 J/m² off, against 1.36 for predicting none. All 18 were calculated to wet fully, though 13 were measured at over 90°, perhaps on oxidised faces. Each value is then twice the metal's surface energy, whatever the substrate. With one disputed pair, Cu on TiB₂, the method is no better than predicting no change. The height is unchecked. Those pairs are all on TiB₂, ZrB₂ and HfB₂, so the other borides are unchecked, as are films of Sb, Bi and compounds.", "properties": {"work of adhesion": {"bar": "missed, with an error in a change of 1.21 J/m² where at most 0.45 was allowed, and 55% of signs right where 80% were needed", "least_change_taken_as_resolved": "1.3 J/m²"}}}, "warnings": ["This face's ending names its highest atoms, or an ionic crystal's highest cation, which needn't make up its whole outer plane."], "work_of_adhesion_J_per_m2": 1.1, "work_to_part_J_per_m2": 1.43, "work_to_part_before_sides_relax_J_per_m2": 1.45, "work_to_part_by_PET_MAD_J_per_m2": 1.41, "given_back_as_sides_relax_J_per_m2": {"film": 0.01, "ceramic": 0.01}, "contact_angle_degrees": 0, "metal_surface_energy_J_per_m2": 0.55, "ceramic_surface_energy_mean_of_both_faces_J_per_m2": 3.67, "first_layer_above_highest_ceramic_atom_angstrom": 3.1, "first_layer_to_nearest_ceramic_atom": {"Ca–B": {"least_angstrom": 4.85, "mean_angstrom": 4.87, "film_atoms": 6, "film_atoms_near_the_least": 6, "near_means_within_angstrom": 0.35}, "Ca–Sc": {"least_angstrom": 3.43, "mean_angstrom": 3.46, "film_atoms": 6, "film_atoms_near_the_least": 6, "near_means_within_angstrom": 0.35}}, "in_the_top_angstrom_of_a_cell_of_the_bare_face": "1 Sc", "area_angstrom2": 93.9, "film_principal_strains": [0.065, -0.0454], "angle_as_laid_between_film_shortest_in_plane_bond_and_face_shortest_repeat_degrees": 13.9, "k_mesh": [3, 2, 1], "crystals": ["ScB₂ is indexed in P6/mmm, with a = 3.139 Å, c = 3.518 Å, as DFT relaxed it. It started from the Crystallography Open Database's entry 1510831, which PET-MAD relaxed first."], "structure_relaxed_by_PET_MAD": {"cell_angstrom": [[-7.849, -2.719, 0.0], [3.139, -10.875, 0.0], [0.0, 0.0, 31.286]], "elements": ["B", "B", "B", "B", "B", "B", "B", "B", "B", "B", "B", "B", "B", "B", "B", "B", "B", "B", "B", "B", "B", "B", "Sc", "Sc", "Sc", "Sc", "Sc", "Sc", "Sc", "Sc", "Sc", "Sc", "Sc", "B", "B", "B", "B", "B", "B", "B", "B", "B", "B", "B", "B", "B", "B", "B", "B", "B", "B", "B", "B", "B", "B", "Sc", "Sc", "Sc", "Sc", "Sc", "Sc", "Sc", "Sc", "Sc", "Sc", "Sc", "B", "B", "B", "B", "B", "B", "B", "B", "B", "B", "B", "B", "B", "B", "B", "B", "B", "B", "B", "B", "B", "B", "Sc", "Sc", "Sc", "Sc", "Sc", "Sc", "Sc", "Sc", "Sc", "Sc", "Sc", "Ca", "Ca", "Ca", "Ca", "Ca", "Ca", "Ca", "Ca", "Ca", "Ca", "Ca", "Ca", "Ca", "Ca", "Ca", "Ca", "Ca", "Ca", "Ca", "Ca", "Ca", "Ca", "Ca", "Ca"], "positions_angstrom": [[-3.143, -9.064, 5.5], [-4.713, -6.345, 5.5], [-6.283, -3.626, 5.5], [-0.004, -9.064, 5.5], [-1.574, -6.345, 5.5], [-3.143, -3.626, 5.5], [-1.574, -11.782, 5.5], [1.566, -6.345, 5.5], [-0.004, -3.626, 5.5], [-1.574, -0.907, 5.5], [-4.713, -11.782, 5.5], [-1.57, -9.973, 5.5], [-3.14, -7.254, 5.5], [-4.71, -4.535, 5.5], [1.569, -9.973, 5.5], [-0.0, -7.254, 5.5], [-1.57, -4.535, 5.5], [-3.14, -1.816, 5.5], [-4.71, -9.973, 5.5], [-6.279, -7.254, 5.5], [-0.0, -1.816, 5.5], [-3.14, -12.691, 5.5], [-3.141, -10.877, 7.097], [-4.711, -8.158, 7.097], [-6.28, -5.439, 7.097], [-0.002, -10.877, 7.097], [-1.571, -8.158, 7.097], [-3.141, -5.439, 7.097], [-4.711, -2.72, 7.097], [1.568, -8.158, 7.097], [-0.002, -5.439, 7.097], [-1.571, -2.72, 7.097], [-0.002, -0.002, 7.097], [-3.139, -9.063, 8.917], [-4.709, -6.344, 8.917], [-6.279, -3.625, 8.917], [0.0, -9.063, 8.917], [-1.57, -6.344, 8.917], [-3.139, -3.625, 8.917], [-1.57, -11.782, 8.917], [1.57, -6.344, 8.917], [0.0, -3.625, 8.917], [-1.57, -0.906, 8.917], [-4.709, -11.782, 8.917], [-1.57, -9.969, 8.917], [-3.139, -7.25, 8.917], [-4.709, -4.531, 8.917], [1.57, -9.969, 8.917], [-0.0, -7.25, 8.917], [-1.57, -4.531, 8.917], [-3.139, -1.812, 8.917], [-4.709, -9.969, 8.917], [-6.279, -7.25, 8.917], [-0.0, -1.812, 8.917], [-3.139, -12.688, 8.917], [-3.141, -10.87, 10.673], [-4.711, -8.152, 10.675], [-6.28, -5.434, 10.673], [-0.002, -10.871, 10.674], [-1.571, -8.153, 10.675], [-3.141, -5.433, 10.677], [-4.711, -2.713, 10.675], [1.568, -8.151, 10.677], [-0.002, -5.432, 10.672], [-1.571, -2.714, 10.676], [-0.002, 0.004, 10.678], [-3.142, -9.062, 12.464], [-4.712, -6.342, 12.463], [-6.282, -3.627, 12.464], [-0.0, -9.065, 12.463], [-1.572, -6.341, 12.458], [-3.144, -3.618, 12.456], [-1.573, -11.773, 12.466], [1.564, -6.334, 12.459], [-0.001, -3.622, 12.467], [-1.576, -0.905, 12.463], [-4.711, -11.776, 12.456], [-1.57, -9.971, 12.466], [-3.14, -7.25, 12.454], [-4.712, -4.528, 12.458], [1.566, -9.968, 12.456], [-0.002, -7.242, 12.46], [-1.572, -4.527, 12.461], [-3.142, -1.807, 12.465], [-4.708, -9.965, 12.461], [-6.282, -7.248, 12.466], [0.001, -1.816, 12.46], [-3.144, -12.68, 12.463], [-3.161, -10.868, 14.197], [-4.701, -8.149, 14.192], [-6.261, -5.442, 14.192], [0.016, -10.871, 14.202], [-1.559, -8.164, 14.172], [-3.142, -5.429, 14.158], [-4.723, -2.696, 14.172], [1.568, -8.134, 14.158], [-0.021, -5.424, 14.189], [-1.58, -2.716, 14.193], [-4.712, -13.601, 14.161], [-6.532, -8.557, 17.368], [-7.6, -4.946, 17.372], [-5.502, -12.196, 17.371], [-10.453, -9.924, 17.36], [-11.517, -6.308, 17.368], [-9.428, -13.559, 17.383], [-7.984, -11.05, 20.227], [-9.034, -7.425, 20.222], [-10.088, -3.804, 20.222], [-4.06, -9.687, 20.224], [-5.103, -6.066, 20.222], [-6.156, -2.443, 20.226], [-6.548, -8.552, 23.012], [-7.595, -4.927, 23.012], [-5.502, -12.177, 23.012], [-10.473, -9.912, 23.012], [-11.519, -6.286, 23.012], [-9.426, -13.537, 23.012], [-7.987, -11.044, 25.786], [-9.034, -7.419, 25.786], [-10.08, -3.794, 25.786], [-4.063, -9.685, 25.786], [-5.11, -6.06, 25.786], [-6.156, -2.435, 25.786]]}, "structure_relaxed_by_DFT": {"cell_angstrom": [[-7.849, -2.719, 0.0], [3.139, -10.875, 0.0], [0.0, 0.0, 31.286]], "elements": ["B", "B", "B", "B", "B", "B", "B", "B", "B", "B", "B", "B", "B", "B", "B", "B", "B", "B", "B", "B", "B", "B", "Sc", "Sc", "Sc", "Sc", "Sc", "Sc", "Sc", "Sc", "Sc", "Sc", "Sc", "B", "B", "B", "B", "B", "B", "B", "B", "B", "B", "B", "B", "B", "B", "B", "B", "B", "B", "B", "B", "B", "B", "Sc", "Sc", "Sc", "Sc", "Sc", "Sc", "Sc", "Sc", "Sc", "Sc", "Sc", "B", "B", "B", "B", "B", "B", "B", "B", "B", "B", "B", "B", "B", "B", "B", "B", "B", "B", "B", "B", "B", "B", "Sc", "Sc", "Sc", "Sc", "Sc", "Sc", "Sc", "Sc", "Sc", "Sc", "Sc", "Ca", "Ca", "Ca", "Ca", "Ca", "Ca", "Ca", "Ca", "Ca", "Ca", "Ca", "Ca", "Ca", "Ca", "Ca", "Ca", "Ca", "Ca", "Ca", "Ca", "Ca", "Ca", "Ca", "Ca"], "positions_angstrom": [[-3.143, -9.064, 5.5], [-4.713, -6.345, 5.5], [-6.283, -3.626, 5.5], [-0.004, -9.064, 5.5], [-1.574, -6.345, 5.5], [-3.143, -3.626, 5.5], [-1.574, -11.782, 5.5], [1.566, -6.345, 5.5], [-0.004, -3.626, 5.5], [-1.574, -0.907, 5.5], [-4.713, -11.782, 5.5], [-1.57, -9.973, 5.5], [-3.14, -7.254, 5.5], [-4.71, -4.535, 5.5], [1.569, -9.973, 5.5], [-0.0, -7.254, 5.5], [-1.57, -4.535, 5.5], [-3.14, -1.816, 5.5], [-4.71, -9.973, 5.5], [-6.279, -7.254, 5.5], [-0.0, -1.816, 5.5], [-3.14, -12.691, 5.5], [-3.141, -10.877, 7.097], [-4.711, -8.158, 7.097], [-6.28, -5.439, 7.097], [-0.002, -10.877, 7.097], [-1.571, -8.158, 7.097], [-3.141, -5.439, 7.097], [-4.711, -2.72, 7.097], [1.568, -8.158, 7.097], [-0.002, -5.439, 7.097], [-1.571, -2.72, 7.097], [-0.002, -0.002, 7.097], [-3.139, -9.063, 8.917], [-4.709, -6.344, 8.917], [-6.279, -3.625, 8.917], [0.0, -9.063, 8.917], [-1.57, -6.344, 8.917], [-3.139, -3.625, 8.917], [-1.57, -11.782, 8.917], [1.57, -6.344, 8.917], [0.0, -3.625, 8.917], [-1.57, -0.906, 8.917], [-4.709, -11.782, 8.917], [-1.57, -9.969, 8.917], [-3.139, -7.25, 8.917], [-4.709, -4.531, 8.917], [1.57, -9.969, 8.917], [0.0, -7.25, 8.917], [-1.57, -4.531, 8.917], [-3.139, -1.812, 8.917], [-4.709, -9.969, 8.917], [-6.279, -7.25, 8.917], [0.0, -1.812, 8.917], [-3.139, -12.688, 8.917], [-3.14, -10.875, 10.66], [-4.709, -8.156, 10.66], [-6.279, -5.438, 10.66], [-0.0, -10.876, 10.66], [-1.57, -8.157, 10.659], [-3.14, -5.437, 10.66], [-4.71, -2.718, 10.659], [1.569, -8.156, 10.66], [-0.0, -5.437, 10.66], [-1.57, -2.718, 10.661], [-0.0, -0.0, 10.66], [-3.136, -9.063, 12.453], [-4.705, -6.348, 12.454], [-6.278, -3.63, 12.448], [0.003, -9.068, 12.451], [-1.572, -6.347, 12.444], [-3.144, -3.62, 12.442], [-1.57, -11.776, 12.448], [1.568, -6.337, 12.444], [0.001, -3.622, 12.451], [-1.566, -0.909, 12.454], [-4.714, -11.781, 12.443], [-1.57, -9.974, 12.448], [-3.136, -7.254, 12.443], [-4.708, -4.528, 12.445], [1.573, -9.969, 12.443], [-0.002, -7.245, 12.448], [-1.574, -4.526, 12.453], [-3.143, -1.812, 12.453], [-4.714, -9.966, 12.454], [-6.28, -7.253, 12.451], [0.002, -1.818, 12.445], [-3.144, -12.682, 12.451], [-3.166, -10.866, 14.161], [-4.697, -8.16, 14.17], [-6.251, -5.458, 14.152], [0.026, -10.886, 14.162], [-1.549, -8.181, 14.144], [-3.141, -5.435, 14.138], [-4.732, -2.693, 14.142], [1.556, -8.136, 14.138], [-0.029, -5.418, 14.15], [-1.58, -2.717, 14.169], [-4.698, -13.61, 14.14], [-6.511, -8.566, 17.271], [-7.602, -4.933, 17.27], [-5.496, -12.191, 17.269], [-10.468, -9.92, 17.27], [-11.487, -6.307, 17.27], [-9.419, -13.551, 17.269], [-7.975, -11.056, 20.102], [-9.021, -7.431, 20.103], [-10.071, -3.806, 20.104], [-4.051, -9.697, 20.105], [-5.095, -6.071, 20.102], [-6.147, -2.448, 20.1], [-6.538, -8.563, 22.831], [-7.584, -4.938, 22.831], [-5.491, -12.188, 22.831], [-10.462, -9.922, 22.831], [-11.508, -6.297, 22.831], [-9.416, -13.548, 22.831], [-7.977, -11.055, 25.605], [-9.023, -7.43, 25.605], [-10.07, -3.805, 25.605], [-4.052, -9.696, 25.605], [-5.099, -6.071, 25.605], [-6.145, -2.446, 25.605]]}, "work_of_adhesion_is_capped": "The calculated work to part is larger than the metal's own work of cohesion, so the work of adhesion is the latter. The work to part is the interface's, and a margin of under about 0.1 J/m² doesn't settle which would break first.", "run_times": ["search of a film's placings with PET-MAD (123 atoms): 74 s on 16 vCPUs (AMD EPYC).", "r²SCAN+rVV10 relaxation of a slab, 5 runs (24 to 123 atoms): 16 to 168 s each on 16 vCPUs (AMD EPYC, Intel Xeon).", "r²SCAN+rVV10 relaxation of a joined cell (123 atoms): 185 s on 16 vCPUs (AMD EPYC).", "r²SCAN+rVV10 relaxation of a bare slab, 2 runs (99 atoms): 45 to 92 s each on 16 vCPUs (AMD EPYC).", "r²SCAN+rVV10 relaxation of a bare film in the DFT code, 2 runs (24 atoms): 96 to 119 s each on 16 vCPUs (AMD EPYC, Intel Xeon)."]}